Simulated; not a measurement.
{"formula": "RbCeTa2O7", "space_group": "P4/mmm", "property": "refractive index and optical absorption", "method": {"name": "r²SCAN+U by independent particles, moved to HSE06's gap, without excitons, local fields, phonons or spin–orbit coupling", "program": "dft", "known_error": "We have no test on magnets, and in our tests on 54 other crystals with direct gaps over 1.2 eV, it missed the refractive index measured below the gap by 3% on average."}, "notes": ["Spin–orbit coupling, which is left out, splits a partly filled f shell, and may change the gap and this spectrum markedly.", "The onsets share the error of HSE06's gap. We have no test on such magnets, and in our tests on 44 magnetic insulators of 3d metals HSE06 missed the measured gap by 0.7 eV on average.", "The remaining notes are on the crystal's structure and ground state.", "In our tests on UO₂, CeO₂ and CeF₃, the gap in r²SCAN+U was about 1 to 3 eV too narrow (against the measured gaps in Chen and Kaltsoyannis, J. Phys. Chem. C 126, 11426, 2022; Lukens et al., Chemical Science, 2023; and Itoh et al., Journal of Luminescence, 2009).", "r²SCAN+U can choose the wrong magnetic order, or give one to a crystal that really has none."], "caution": "Some of these results are doubtful; see the notes after them.", "values": {"refractive_index_at_long_wavelengths": 1.92, "electronic_permittivity": 3.69, "refractive_index_at_589_nm": 1.96, "refractive_index_at_589_nm_by_polarisation": {"across c": 1.94, "along c": 1.99}, "birefringence_at_long_wavelengths": 0.05, "birefringence_at_589_nm": 0.051, "abbe_number": 35, "onset_of_direct_absorption_at_1_per_μm_eV": 5.16, "onset_above_band_gap_eV": 2.35, "onset_of_direct_absorption_at_10_per_μm_eV": 6.09, "direct_absorption_at_589_nm_per_μm": 0, "efficiency_of_an_ideal_solar_cell_0.5_μm_thick_by_direct_absorption_percent": 2.8}, "structure": {"cell": {"a": 3.874, "c": 11.194}, "sites": [["Rb", "1a", 0, 0, 0], ["Ce", "1b", 0, 0, 0.5], ["Ta", "2h", 0.5, 0.5, 0.2978], ["O", "1d", 0.5, 0.5, 0.5], ["O", "2h", 0.5, 0.5, 0.1384], ["O", "4i", 0, 0.5, 0.3365]], "relaxed_in": "r²SCAN+U (U = 1 eV on Ce)", "starting_structure": "a calculated one, made by putting other elements into a structure from the Materials Project or the Crystallography Open Database and relaxing it with the learned potential PET-OMat"}, "ground_state": {"method": "r²SCAN+U", "program": "dft", "energy_above_hull_meV_per_atom": 28, "magnetic_order": "antiferromagnetic"}, "notes_on_the_results": {"notes": ["Every transition is moved up by 1.55 eV, which makes the least direct gap 2.81 eV, as in HSE06. That is also its band gap.", "The transition across r²SCAN+U's least direct gap is weak: its Kane energy 2|p|²/m is 0.03 eV, as a mean over polarisations (0.00 across c and 0.09 along c). The first transition at that point whose mean Kane energy is 1 eV or more lies 2.62 eV higher.", "Direct absorption that is under 1 per μm, but can still matter in a thick piece, begins at the least direct gap of 2.81 eV.", "Some polarisation reaches 1 per μm at 2.84 eV, but from 3.07 to 5.14 eV none does, and only at 5.21 eV do they all. By axis, it is first reached at 5.15 eV across c and 2.84 eV along c. In between, the strongest absorption falls back to 0.30 per μm, at 5.06 eV.", "Up to 10 eV, the mean ε₂, smoothed by 0.1 eV, has a peak of 7.3 at 8.7 eV.", "Sunlight (AM1.5G) offers 3.0 mA/cm² above the band gap of 2.81 eV, of which a film 500 nm thick on a mirror, with no reflection at its front, absorbs 1.2. With only the radiative loss of a perfect absorber with that gap, a film's efficiency would be 2.8%. That is as uncertain as the absorption near the edge.", "The shift exceeds the gap that it corrects, so the strength of the absorption near the edge is uncertain. Where that absorption is strong, the index is uncertain too, even at long wavelengths. In a magnet one shift for all transitions is crude, and those within an ion's own shell, which colour many such crystals, are missing. r²SCAN+U misplaces the f levels of Ce, so the transitions from or to them are unreliable.", "A weaker band lies below the main absorption, and the onset at 1 per μm may be either's."]}, "run_times": {"this_property": ["HSE06 single point with band energies (22 atoms, 25 k-points, bands at 5 k-points, spin-polarised): 4.9 min on 16 vCPUs (Intel Xeon).", "r²SCAN+U single point with independent-particle optics, 2 runs (22 atoms, 128 k-points, spin-polarised): 37 s (1 k-point for the optics, 73 empty bands) and 15 min (114 empty bands, k·p interpolation between the k-points) on 16 vCPUs (Intel Xeon).", "Together these used 5.5 vCPU-hours."]}}